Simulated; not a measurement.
{"formula": "MgZrPt2Sb2", "space_group": "I-42d", "property": "relaxed structure and formation energy", "method": {"name": "r²SCAN", "program": "our DFT code", "known_error": "On compounds other than oxides and halides in our tests, it missed measured formation enthalpies by 0.06 eV per atom and volumes by 1.6% on average. Its competing phases and elements may have used one too. Put on one zero, their energies agreed within 0.13 meV per atom in nine of ten, but about one magnetic run in fifty ended in another state."}, "notes": ["A learned potential took the relaxation's first steps, and DFT finished it. No distortion of lower symmetry was looked for, except any that an order of spins or orbitals brings, so the crystal may be unstable against one.", "The values with spin–orbit coupling rest on a further run, with no atom moved. All the others leave it out. In our tests on six compounds, our DFT code and VASP differed by 0.01 eV per atom on average in the coupling's effect on the formation energy.", "The hull is built from a list of measured and predicted phases of these elements, in the same method. Most of those were relaxed by a learned potential and then loosely by DFT, which in a few left the potential's cell as it was.", "In our tests the cohesive energies of 22 transition metals missed by 0.4 eV per atom on average, and a compound carries its elements' errors in proportion.", "The formation energy is relative to hcp Mg, ω-Zr (lower in r²SCAN than its usual form), fcc Pt and rhombohedral Sb.", "Our list of phases has no other structure of this formula, so none was compared.", "Its two gaps alone don't show whether spin–orbit coupling has inverted the bands.", "With spin–orbit coupling a gap in r²SCAN is usually too narrow, unless the bands are inverted, so it needn't be nearer the real one than the gap without."], "caution": "Some of these results are doubtful; see the notes after them.", "values": {"formation_energy_eV_per_atom": -1.0, "energy_above_hull_meV_per_atom": 0, "cohesive_energy_eV_per_atom": 4.98, "band_gap_eV": 0.35, "gap_is_direct": true, "least_direct_gap_eV": 0.35, "density_g_per_cm3": 9.71, "volume_Å3_per_atom": 21.36, "magnetic_order": "none", "formation_energy_with_spin_orbit_eV_per_atom": -0.984, "band_gap_with_spin_orbit_eV": 0.22, "least_direct_gap_with_spin_orbit_eV": 0.22, "dimensions_of_bonding": 3, "is_polar": false, "nearest_neighbours_Å": {"Zr–Pt": 2.71, "Pt–Sb": 2.75, "Mg–Pt": 2.79}, "neighbours": {"Mg": "4 Pt at 2.79 Å and 6 Sb (2 at 3.12 and 4 at 3.17 Å)", "Zr": "4 Pt at 2.71 Å and 6 Sb (4 at 3.17 and 2 at 3.25 Å)", "Pt": "2 Zr at 2.71 Å, 4 Sb at 2.75 Å and 2 Mg at 2.79 Å", "Sb": "4 Pt at 2.75 Å, 3 Mg (1 at 3.12 and 2 at 3.17 Å) and 3 Zr (2 at 3.17 and 1 at 3.25 Å)"}, "lowest_mixture_of_other_formulas": [{"formula": "Zr3Pt4Sb4", "space_group": "I-42m", "share_of_atoms": 0.611, "formation_energy_eV_per_atom": -1.019, "structure_is_from": "OQMD"}, {"formula": "MgPtSb", "space_group": "F-43m", "share_of_atoms": 0.222, "formation_energy_eV_per_atom": -0.787, "structure_is_from": "the Materials Project"}, {"formula": "Mg3Sb2", "space_group": "Ia-3", "share_of_atoms": 0.093, "formation_energy_eV_per_atom": -0.517, "structure_is_from": "the Materials Project"}, {"formula": "MgPt", "space_group": "P4/mmm", "share_of_atoms": 0.074, "formation_energy_eV_per_atom": -0.912, "structure_is_by_analogy": true}], "energy_above_that_mixture_meV_per_atom": -87}, "structure": {"cell": {"a": 6.346, "c": 12.727}, "sites": [["Mg", "4a", 0, 0, 0], ["Zr", "4b", 0, 0, 0.5], ["Pt", "8d", 0.2608, 0.25, 0.125], ["Sb", "8c", 0, 0, 0.245]], "relaxed_in": "r²SCAN", "before_relaxation": {"source": "a calculated one from the Open Quantum Materials Database", "space_group": "I-42d", "cell": {"a": 6.367, "c": 12.767}, "sites": [["Mg", "4a", 0, 0, 0], ["Zr", "4b", 0, 0, 0.5], ["Pt", "8d", 0.2584, 0.25, 0.125], ["Sb", "8c", 0, 0, 0.2456]]}}, "notes_on_the_results": {"notes": ["With a gap as narrow as this crystal's, r²SCAN can put the wrong valley lowest, as it does in Ge.", "The Mg₃Sb₂ in the mixture lies 21 meV per atom below its usual form, which is in space group P-3m1 (COD 1539534).", "The relaxed crystal is itself among the listed phases, one from OQMD.", "No moments survive from a start with parallel spins.", "The band gap is direct, at Γ.", "Without spin–orbit coupling, a narrow gap in r²SCAN of a compound of Sb, Te, Hg or Tl can be too wide as well as too narrow."]}, "run_times": {"relaxation_and_ground_state": ["The learned potential PET-MAD, first guess at the structure, which DFT may not use (12 atoms): 21 s on 4 vCPUs (AMD EPYC).", "Our DFT code, r²SCAN single point, 6 runs (12 atoms): from 13 s (75 k-points, light settings) to 26 s (6×6×6 k-mesh) on 4 vCPUs (AMD EPYC), summing to 1.8 min.", "Our DFT code, r²SCAN relaxation (12 atoms, 75 k-points, 5 steps): 19 s on 4 vCPUs (AMD EPYC).", "Our DFT code, r²SCAN single point with band energies (12 atoms, 5×5×5 k-mesh, bands at 61 k-points): 12 s on 16 vCPUs (AMD EPYC).", "Our DFT code, r²SCAN single point with band energies, 2 runs (12 atoms, 5×5×5 k-mesh, bands at 3 k-points): 14 to 19 s each on 4 vCPUs (AMD EPYC).", "Our DFT code, r²SCAN+SOC single point with band energies, 2 runs (12 atoms, 75 k-points): 19 s (bands at 10 k-points) and 34 s (with a search for the band edges over many further k-points) on 16 vCPUs (AMD EPYC).", "Together these used 30 vCPU-minutes."]}}